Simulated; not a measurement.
{"formula": "InAl3P4", "space_group": "P-43m", "property": "band gap", "method": {"name": "HSE06, without phonons or spin–orbit coupling, but for the values that name the coupling", "program": "dft", "known_error": "In our tests on 150 semiconductors to which it gave 1 to 4 eV, HSE06 missed the measured gap by 0.3 eV on average, and was up to about 1 eV too narrow in ionic ones."}, "structure": {"cell": {"a": 5.58}, "sites": [["In", "1a", 0, 0, 0], ["Al", "3c", 0, 0.5, 0.5], ["P", "4e", 0.261, 0.261, 0.261]], "relaxed_in": "r²SCAN", "starting_structure": "an ordered model of a disordered alloy, made by putting other elements into a structure from the Materials Project or the Crystallography Open Database and relaxing it with the learned potential PET-OMat"}, "values": {"band_gap_eV": 2.41, "gap_type": "direct", "valence_top_at": "Γ", "conduction_bottom_at": "Γ", "least_direct_gap_eV": 2.41, "band_gap_with_spin_orbit_eV": 2.38}, "ground_state": {"method": "r²SCAN", "program": "dft", "energy_above_hull_meV_per_atom": 12, "band_gap_eV": 2.05, "magnetic_order": "none"}, "notes_on_the_results": {"notes": ["The gap with spin–orbit coupling is HSE06's, less the 0.03 eV that the coupling takes from the gap in r²SCAN on this structure."]}, "run_times": {"this_property": ["HSE06 single point (8 atoms, 54 k-points): 7 s on 16 vCPUs (AMD EPYC).", "r²SCAN+SOC single point with band energies (8 atoms, 54 k-points, with a search for the band edges over many further k-points): 11 s on 16 vCPUs (AMD EPYC).", "Together these used 4.8 vCPU-minutes.", "Of these, the runs added for a study of the band edges with spin–orbit coupling (methods run: r²SCAN+SOC) used 2.9 vCPU-minutes.", "A calculation may also rest on runs that weren't added for it."]}}